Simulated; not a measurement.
{"formula": "ThO2", "space_group": "Fm-3m", "property": "relaxed structure and ground state", "method": {"name": "SCAN", "program": "VASP 6.6.1", "in_general": "The crystal is relaxed with density functional theory in VASP, a plane-wave PAW code, using SCAN, a meta-GGA functional, with spin. DFT starts from a learned potential's guess (PET-MAD or PET-OMat) where that lies near the starting structure, and from the starting structure too where the guess goes far. A few collinear magnetic orders are tried wherever a moment survives, and the relaxation keeps the starting symmetry unless such an order lowers it. All this is at 0 K, for perfectly ordered crystals, without zero-point energy, spin–orbit coupling, a Hubbard U or long-range dispersion forces. VASP gives the energies, forces and stresses, and our own optimiser moves the atoms and the cell, with the stress corrected for the finite cutoff."}, "notes": ["Thorium has no stable isotope, so this crystal is radioactive."], "structure": {"cell": {"a": 5.596}, "sites": [["Th", "4a", 0, 0, 0], ["O", "8c", 0.25, 0.25, 0.25]], "relaxed_in": "SCAN", "starting_structure": "a measured one from the Crystallography Open Database", "before_relaxation": {"space_group": "Fm-3m", "cell": {"a": 5.592}, "sites": [["Th", "4a", 0, 0, 0], ["O", "8c", 0.25, 0.25, 0.25]]}}, "values": {"volume_Å3_per_atom": 14.6, "density_g_per_cm3": 10.01, "formation_energy_eV_per_atom": -4.191, "band_gap_eV": 4.87, "least_direct_gap_eV": 4.96, "magnetic_order": "none"}, "measured": ["Measured at an unlisted temperature: a = 5.592 Å (Hund and Dürrwächter, Zeitschrift für anorganische und allgemeine Chemie 265, 67, 1951; COD 1541590). The relaxed volume is 0.2% larger."], "notes_on_the_results": {"notes": ["Relaxed ThO₂: space group Fm-3m, 3 atoms in the primitive cell, 14.60 Å³ per atom, 10.01 g/cm³", "Neighbours: Th has 8 O at 2.42 Å [ThO₈ cube]. O has 4 Th at 2.42 Å. The shortest Th–Th distance is 3.96 Å.", "Formation energy: −4.191 eV per atom, from fcc Th (space group Fm-3m) and O₂ molecules.", "Magnetism: no moments survive from a start with parallel spins.", "Band gap (SCAN): 4.87 eV, indirect, from a point near k = (0.52, 0.52, 0) to a point near k = (0.66, 0.66, 0). At their nearest, the two edges' k-points lie 0.22 Å⁻¹ apart. The least direct gap is 4.96 eV, at a point near k = (0.6, 0.6, 0). Here k is in the reciprocal axes of the conventional cell."]}, "run_times": {"this_calculation": ["VASP, SCAN single point, 2 runs (3 atoms): 27 s (5×5×5 k-mesh, spin-polarised, light settings) and 28 s (432 k-points) on 4 vCPUs (AMD EPYC).", "The learned potential PET-OMat, finite-difference Hessian to precondition DFT's relaxation (3 atoms): 10 s on 4 vCPUs (AMD EPYC).", "VASP, SCAN relaxation (3 atoms, 5×5×5 k-mesh, 3 steps): 61 s on 4 vCPUs (AMD EPYC).", "VASP, SCAN single point with band energies (3 atoms, 6×6×6 k-mesh, bands at 125 k-points): 84 s on 4 vCPUs (AMD EPYC).", "Together these used 14 vCPU-minutes."]}}